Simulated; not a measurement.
{"formula": "TcBr3", "space_group": "Pmmn", "property": "magnetic ground state among collinear orders", "method": {"name": "r²SCAN+rVV10", "program": "dft", "known_error": "On insulators without a U in our tests, it told rightly whether a magnet has a net moment or is an antiferromagnet in 124 of 135, missed measured ordered moments by 0.4 μB on average, and gave an order to 9 of 22 that really have none. Its competing phases and elements may have used one too. Put on one zero, their energies agreed within 0.13 meV per atom in nine of ten, but about one magnetic run in fifty ended in another state."}, "notes": ["The moments are spins alone, and a site's is that within a sphere whose radius is about 0.4 of its atom's shortest bond. That holds only a third to three quarters of a 4d or 5d ion's spin.", "A real form can lie above another if it is made at high pressure or temperature. DFT can also misrank two forms, as r²SCAN puts rutile above anatase, and hcp Co above bcc.", "Without a U, the gap in r²SCAN+rVV10 of a compound with moments on an open d shell can be several times too narrow."], "caution": "Some of these results are doubtful; see the notes after them.", "values": {"magnetic_order": "antiferromagnetic", "kind_of_order_is_decided_in_this_method": true, "net_moment_μB_per_formula_unit": 0.0, "site_moments_μB": {"Tc": [1.01, -1.01]}, "list_of_orders": [{"order": "the ground state's order (spins opposed in all of the Tc–Tc pairs at 2.74 Å, none at 3.29 Å, half at 6.42 Å and all at 6.47 Å)", "energy_meV_per_magnetic_atom": -81}, {"order": "spins opposed in all of the Tc–Tc pairs at 2.74 Å, none at 3.29 Å, half at 6.42 Å and none at 6.47 Å", "energy_meV_per_magnetic_atom": -80}, {"order": "spins opposed in all of the Tc–Tc pairs at 2.74 Å, all at 3.29 Å, all at 6.42 Å and none at 6.47 Å", "energy_meV_per_magnetic_atom": -47}, {"order": "spins opposed in all of the Tc–Tc pairs at 2.74 Å, all at 3.29 Å, none at 6.42 Å and none at 6.47 Å", "energy_meV_per_magnetic_atom": -43}, {"order": "parallel spins (1.5 μB on Tc)", "energy_meV_per_magnetic_atom": 0}]}, "structure": {"origin_choice": 2, "cell": {"a": 6.026, "b": 11.197, "c": 6.47}, "sites": [["Tc", "4f", 0.023, 0.25, 0.242], ["Br", "2a", 0.25, 0.25, 0.9167], ["Br", "2b", 0.25, 0.75, 0.4559], ["Br", "4e", 0.25, 0.0869, 0.404], ["Br", "4e", 0.25, 0.599, 0.9086]], "relaxed_in": "r²SCAN+rVV10", "starting_structure": "a measured one from the Crystallography Open Database"}, "ground_state": {"method": "r²SCAN+rVV10", "program": "dft", "energy_above_hull_meV_per_atom": 31}, "notes_on_the_results": {"notes": ["By their coarse meshes of k-points, the list's energies can be several meV off.", "Another structure of this formula, one built by analogy with a form of TcCl₃, in space group R-3m, lies 22 meV per atom below the crystal.", "Spins are opposed in all of the Tc–Tc pairs at 2.74 Å and in none at 3.29 Å.", "This is the lowest state found from 25 collinear starts. The list's distances and energies, per Tc, are from rougher runs with fewer k-points, on one structure close to the final one. With the two compared states relaxed and with the full k-points, this state lies 27 meV per Tc below parallel spins. The list leaves out further states, from +0.4 up. In the list, the state at 0 is a metal.", "Parallel spins gain 12.5 meV per Tc by a distortion that changes the crystal's symmetry, to which an opposed order led, and the comparison allows for that.", "In its magnetic order, a distortion shifts atoms by up to 0.04 Å, which is averaged out in the structure that is given. Before that averaging, Tc has 6 Br at 2.50 to 2.57 Å."]}}